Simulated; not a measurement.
{"formula": "Ta2Mo", "space_group": "I4/mmm", "property": "relaxed structure and formation energy", "method": {"name": "r²SCAN", "program": "dft", "known_error": "On alloys and other crystals with few anions or none in our tests, it missed measured formation enthalpies by 0.05 eV per atom and volumes by 1.5% on average. Its competing phases and elements may have used one too. Put on one zero, their energies agreed within 0.13 meV per atom in nine of ten, but about one magnetic run in fifty ended in another state."}, "notes": ["A learned potential took the relaxation's first steps, and DFT finished it. No distortion of lower symmetry was looked for, except any that an order of spins or orbitals brings, so the crystal may be unstable against one.", "The values with spin–orbit coupling rest on a further run, with no atom moved. All the others leave it out.", "The hull is built from a list of measured and predicted phases of these elements, in the same method. Most of those were relaxed by a learned potential and then loosely by DFT, which in a few left the potential's cell as it was.", "In our tests the cohesive energies of 22 transition metals missed by 0.4 eV per atom on average, and a compound carries its elements' errors in proportion.", "The states at the Fermi level are averaged over about 0.1 eV.", "The formation energy is relative to bcc Ta and bcc Mo.", "Our list of phases has no other structure of this formula, so none was compared."], "values": {"formation_energy_eV_per_atom": -0.158, "energy_above_hull_meV_per_atom": 0, "cohesive_energy_eV_per_atom": 7.34, "band_gap_eV": 0.0, "states_at_fermi_level_per_eV_per_atom": 0.92, "unenhanced_sommerfeld_coefficient_mJ_per_K2_per_mol_of_atoms": 2.16, "density_g_per_cm3": 14.81, "volume_Å3_per_atom": 17.11, "magnetic_order": "none", "formation_energy_with_spin_orbit_eV_per_atom": -0.165, "band_gap_with_spin_orbit_eV": 0.0, "states_at_fermi_level_with_spin_orbit_per_eV_per_atom": 0.9, "dimensions_of_bonding": 3, "is_polar": false, "nearest_neighbours_Å": {"Ta–Mo": 2.77}, "neighbours": {"Ta": "5 Mo (4 at 2.77 and 1 at 3.35 Å) and 9 Ta (4 at 2.90, 1 at 3.13 and 4 at 3.23 Å)", "Mo": "10 Ta (8 at 2.77 and 2 at 3.35 Å) and 4 Mo at 3.23 Å"}, "lowest_mixture_of_other_formulas": [{"formula": "Ta5Mo3", "space_group": "P4/mmm", "share_of_atoms": 0.533, "formation_energy_eV_per_atom": -0.17, "structure_is_from": "OQMD"}, {"formula": "Ta5Mo2", "space_group": "C2/m", "share_of_atoms": 0.467, "formation_energy_eV_per_atom": -0.141, "structure_is_from": "Alexandria"}], "energy_above_that_mixture_meV_per_atom": -2}, "structure": {"cell": {"a": 3.231, "c": 9.835}, "sites": [["Ta", "4e", 0, 0, 0.3409], ["Mo", "2a", 0, 0, 0]], "relaxed_in": "r²SCAN", "before_relaxation": {"source": "a calculated one from the Alexandria database", "space_group": "I4/mmm", "cell": {"a": 3.242, "c": 9.882}, "sites": [["Ta", "4e", 0, 0, 0.3402], ["Mo", "2a", 0, 0, 0]]}}, "notes_on_the_results": {"notes": ["The relaxed crystal is itself among the listed phases, one from Alexandria.", "No lower state came from starting with parallel or opposed spins."]}, "run_times": {"relaxation_and_ground_state": ["The learned potential PET-MAD, first guess at the structure, which DFT may not use (3 atoms): 10 s on 4 vCPUs (AMD EPYC).", "r²SCAN single point, 15 runs: from 5 s (3 atoms, 784 k-points, light settings) to 16 s (6 atoms, 400 k-points, spin-polarised, light settings) on 4 vCPUs (AMD EPYC), summing to 2.2 min.", "r²SCAN relaxation (3 atoms, 800 k-points, 6 steps): 8 s on 4 vCPUs (AMD EPYC).", "r²SCAN relaxation (3 atoms, 3,969 k-points, 5 steps): 9 s on 16 vCPUs (AMD EPYC).", "r²SCAN single point with band energies (3 atoms, 864 k-points, bands at 348 k-points): 8 s on 4 vCPUs (AMD EPYC).", "r²SCAN single point with density of states (3 atoms, 3,087 k-points): 10 s on 4 vCPUs (AMD EPYC).", "r²SCAN+SOC single point with density of states (3 atoms, 3,087 k-points): 11 s on 16 vCPUs (AMD EPYC).", "Together these used 16 vCPU-minutes."]}}